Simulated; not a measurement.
{"formula": "LiCa4B3N6", "space_group": "Im-3m", "property": "dielectric response", "method": {"name": "r²SCAN perturbation theory, at 0 K", "program": "dft", "known_error": "In our tests against measurements, in r²SCAN, electronic permittivities of main-group and closed-shell compounds were typically 4% too high (65 crystals), and static ones under 20 were 4% off (85, mostly measured at room temperature)."}, "notes": ["The indices and the reflectance, at normal incidence, hold well below the gap and above the vibrations, and the polarisability is by Clausius and Mossotti's relation.", "Tensors have x along a and y in the plane of a and b, and a Born tensor is that of the atom at its site's listed position, with a row for each direction of the field.", "The listed frequencies are harmonic, at Γ and transverse, with each degenerate set given once. Stability away from Γ wasn't calculated.", "The remaining notes are on the crystal's structure and ground state.", "The gap in r²SCAN is typically 20 to 30% too narrow, by our tests."], "structure": {"cell": {"a": 7.085}, "sites": [["Li", "2a", 0, 0, 0], ["Ca", "8c", 0.25, 0.25, 0.25], ["B", "6b", 0, 0.5, 0.5], ["N", "12e", 0.312, 0, 0]], "relaxed_in": "r²SCAN", "starting_structure": "a measured one from the Crystallography Open Database"}, "values": {"static_permittivity": 13.5, "electronic_permittivity": 4.09, "ionic_permittivity": 9.43, "refractive_index": 2.02, "principal_refractive_indices": [2.022, 2.022, 2.022], "birefringence": 0.0, "reflectance_below_the_gap": 0.114, "electronic_polarisability_Å3_per_formula_unit": 21.5, "static_permittivity_tensor": [[13.5, 0, 0], [0, 13.5, 0], [0, 0, 13.5]], "electronic_permittivity_tensor": [[4.09, 0, 0], [0, 4.09, 0], [0, 0, 4.09]], "born_charges_e": [{"site": "Li", "mean": 1.31}, {"site": "Ca", "mean": 2.4, "tensor": [[2.4, -0.07, -0.07], [-0.07, 2.4, -0.07], [-0.07, -0.07, 2.4]]}, {"site": "B", "mean": 0.75, "tensor": [[2.88, 0, 0], [0, -0.32, 0], [0, 0, -0.32]]}, {"site": "N", "mean": -2.19, "tensor": [[-2.83, 0, 0], [0, -1.87, 0], [0, 0, -1.87]]}], "infrared_active_frequencies_cm-1": [182, 244, 281, 381, 596, 1762], "permittivity_that_each_adds": [2.77, 5.47, 0.23, 0.7, 0.11, 0.15], "other_optical_frequencies_cm-1": [141, 145, 211, 219, 274, 369, 609, 1081, 1096], "highest_polar_longitudinal_frequency_cm-1": 1795}, "ground_state": {"method": "r²SCAN", "program": "dft", "energy_above_hull_meV_per_atom": 0, "magnetic_order": "none"}, "notes_on_the_results": {"notes": ["Of the 9.43 that the ions add to the mean permittivity, 5.47 comes from the vibration at 244 cm⁻¹ (kinetic energy 50% Ca, 35% N and 11% B) and 2.77 from that at 182 cm⁻¹ (67% Ca, 16% Li and 12% N). The polar vibrations' mean frequency, weighted by what each adds and taken over inverse squares, is 227 cm⁻¹.", "The lowest optical vibration's kinetic energy is 100% Ca, and the highest one's 71% B and 28% N.", "The structure's symmetry forbids piezoelectricity."]}, "run_times": {"this_property": ["r²SCAN DFPT Γ-point phonons, permittivity and Born charges with their ground state (14 atoms, 4×4×4 k-mesh, further k-points of its own for the field's response): 49 s on 4 vCPUs (Intel Xeon 6975P-C)."]}}